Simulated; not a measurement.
{"formula": "Rb4CeSc3Te8", "space_group": "R-3m", "property": "orbital make-up of the electronic states", "method": {"name": "r²SCAN+rVV10, with Löwdin's projections of the states", "program": "our DFT code", "known_error": "In our tests on 61 crystals, our DFT code and VASP agreed within 0.05 eV on a centre and 1 point on a share nine times in ten, but another choice of orbitals often changes a share by 10 to 60% of itself, and typically moves a centre by 0.1 eV, or by 0.3 for an early metal's d and 0.7 for a metal's p."}, "notes": ["Our DFT code projects the states on free atoms' orbitals, made orthogonal by Löwdin's method, and our own script averages over energy, so counts and shares are approximate.", "A shell's centre is the mean energy of the middle 80% of its filled states, over all its element's atoms, and its marks are the means around their 10% and 90% points. Its count includes its share of the bonds, so a formally empty shell has one too.", "Energies are from the valence-band top, and states are counted down to −12 eV, or −17 for Rb 4p, Ce 5d, Sc 3d, Te 5s and Te 5p. A shell may have gaps between its marks, so its centre is a mean and needn't be a level. Weight in a distant band can pull a mark far out, and the centre too.", "The shares of the highest filled and the lowest empty state are means over any states that are degenerate with them. Those within 0.3 eV can differ, since a flatter band nearby can outweigh that state.", "The rest of the states lies in shells that aren't named, such as most elements' outer s, or in no orbital, as between the atoms. Most metals' empty p shells aren't projected on, so their neighbours' counts and shares take in part of that weight.", "The d shells of Ce and Sc are wide enough to take in part of the neighbours' states, so their weight in the filled states can be too high.", "These states are calculated without spin–orbit coupling, which would split Ce 4f, Rb 4p and Te 5p, and could mix or swap the make-up of the band edges.", "The remaining notes are on the crystal's structure and ground state.", "r²SCAN leaves the 4f electron of trivalent Ce at the Fermi level, which can make an insulator a metal. A partly filled 4f shell has several states in r²SCAN, and a calculation can end in one that is up to 0.1 eV per atom above the lowest.", "The ground state leaves out spin–orbit coupling, which may narrow or close its gap.", "Beside the open 4f shell of trivalent Ce, Eu or Yb, the gap in r²SCAN+rVV10 usually opens at the 4f levels, and was 4 to 8 times too narrow in our tests on five oxides.", "r²SCAN+rVV10 can choose the wrong magnetic order, or give one to a crystal that really has none."], "caution": "The crystal's structure or ground state is in some doubt; see the notes after the results.", "values": {"filled_shells": {"Rb 4p": {"electrons_per_atom": 6.0, "centre_eV": -12.13, "lower_mark_eV": -12.4, "upper_mark_eV": -11.6}, "Ce 5d": {"electrons_per_atom": 1.9, "centre_eV": null, "lower_mark_eV": null, "upper_mark_eV": -1.8}, "Ce 4f": {"electrons_per_atom": 1.2, "centre_eV": -0.17, "lower_mark_eV": -1.6, "upper_mark_eV": 0.0}, "Sc 3d": {"electrons_per_atom": 1.6, "centre_eV": -2.58, "lower_mark_eV": null, "upper_mark_eV": -1.8}, "Te 5s": {"electrons_per_atom": 1.8, "centre_eV": -10.89, "lower_mark_eV": -11.7, "upper_mark_eV": -10.4}, "Te 5p": {"electrons_per_atom": 4.9, "centre_eV": -2.52, "lower_mark_eV": -3.7, "upper_mark_eV": -1.4}}, "shares_within_0.3_eV_of_the_valence_band_top_percent": {"Ce 4f": 99}, "shares_within_0.3_eV_of_the_conduction_band_bottom_percent": {"Sc 3d": 71, "Ce 5d": 8, "Te 5p": 5, "Ce 4f": 4, "the rest": 11}, "shares_of_the_highest_filled_state_percent": {"Ce 4f": 100}, "shares_of_the_lowest_empty_state_percent": {"Sc 3d": 70, "Ce 5d": 11, "Te 5p": 4, "the rest": 14}, "other_spins_edge_below_the_valence_band_top_eV": 0.69, "other_spins_edge_above_the_conduction_band_bottom_eV": 0.02, "top_and_bottom_have_opposite_spins": false}, "structure": {"cell": {"a": 8.8, "c": 25.212}, "sites": [["Rb", "3a", 0, 0, 0], ["Rb", "9e", 0.5, 0, 0], ["Ce", "3b", 0, 0, 0.5], ["Sc", "9d", 0.5, 0, 0.5], ["Te", "6c", 0, 0, 0.2299], ["Te", "18h", 0.1577, 0.8423, 0.101]], "relaxed_in": "r²SCAN+rVV10", "starting_structure": "a calculated one from the Alexandria database"}, "ground_state": {"method": "r²SCAN+rVV10", "program": "our DFT code", "energy_above_hull_meV_per_atom": 18, "magnetic_order": "ferromagnetic", "kind_of_order_is_decided_in_this_method": false}, "notes_on_the_results": {"notes": ["Part of Ce 5d lies far down, among the s bands, which pull its lower mark down to −10.0 eV, and can pull its centre too, which comes out at −3.37 eV, so neither is given as a value.", "Part of Sc 3d lies far down, among the s bands, which pull its lower mark down to −6.7 eV, so that isn't given as a value.", "The highest energy at which Rb 4p holds most of the states is −11.83 eV, and the next band begins 0.05 eV above that.", "The remaining notes are on the crystal's structure and ground state.", "The magnetic order is undecided, since the lowest states are too close to rank with confidence.", "The magnetic order is in doubt, since the runs that ranked the orders may have filled the orbitals differently."]}, "run_times": {"this_property": ["Our DFT code, r²SCAN+rVV10 single point with density of states (16 atoms, 4×4×4 k-mesh, 8×8×8 k-mesh for the density of states, spin-polarised): 2.4 min on 16 vCPUs (Intel Xeon)."]}}